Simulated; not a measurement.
{"formula": "ScFe10Si2", "space_group": "Immm", "property": "magnetic ground state among collinear orders", "method": {"name": "r²SCAN", "program": "dft", "known_error": "On metals of V to Ni other than oxides and halides in our tests, it told rightly whether a magnet has a net moment or is an antiferromagnet in 82 of 96, made strong magnets' net moments 14% too large on average, and gave moments to 13 of 22 that have no magnetic order. Its competing phases and elements may have used any of our builds. Put on one zero, their energies agreed within 0.13 meV per atom in nine of ten, but about one magnetic run in fifty ended in another state."}, "notes": ["The moments are spins alone, and a site's is that within a sphere whose radius is about 0.4 of its atom's shortest bond.", "A label such as Fe1 counts that element's sites, in the structure's order.", "Moments that are too large can reverse the polarisation's sign, as they do in iron.", "r²SCAN puts the magnetic metals Cr, Fe and Co too low in energy beside many of their compounds, so one that has been made can seem unstable, most of all where that element is among its competing phases.", "In our tests r²SCAN made most magnetic metals' net moments too large, a few by over half. A weak moment can be several times too large, and even a large one may not be real."], "caution": "Some of these results are doubtful; see the notes after them.", "values": {"magnetic_order": "ferromagnetic", "kind_of_order_is_decided_in_this_method": true, "net_moment_μB_per_formula_unit": 23.55, "magnetisation_T": 1.69, "site_moments_μB": {"Sc": -0.49, "Fe1": 2.78, "Fe2": 2.63, "Fe3": 2.81, "Fe4": 2.33, "Si": -0.11}, "spin_polarisation_at_fermi_level_percent": -17, "list_of_orders": [{"order": "parallel spins", "energy_meV_per_magnetic_atom": 0}, {"order": "spins opposed in none of the Fe3–Fe3 pairs at 2.36 Å, none of the Fe4–Fe4 pairs at 2.38 Å, none of the Fe2–Fe4 pairs at 2.42 Å, none of the Fe1–Fe4 pairs at 2.54 Å, all of the Fe3–Fe4 pairs at 2.54 Å and none of the Fe4–Fe4 pairs at 4.12 Å", "energy_meV_per_magnetic_atom": 163}, {"order": "spins opposed in none of the Fe3–Fe3 pairs at 2.36 Å, none of the Fe4–Fe4 pairs at 2.38 Å, all of the Fe2–Fe4 pairs at 2.42 Å, none of the Fe1–Fe4 pairs at 2.54 Å, none of the Fe3–Fe4 pairs at 2.54 Å and none of the Fe4–Fe4 pairs at 4.12 Å", "energy_meV_per_magnetic_atom": 183}, {"order": "spins opposed in all of the Fe3–Fe3 pairs at 2.36 Å, none of the Fe4–Fe4 pairs at 2.38 Å, half of the Fe2–Fe4 pairs at 2.42 Å, half of the Fe1–Fe4 pairs at 2.54 Å, half of the Fe3–Fe4 pairs at 2.54 Å and all of the Fe4–Fe4 pairs at 4.12 Å", "energy_meV_per_magnetic_atom": 250}]}, "structure": {"cell": {"a": 4.756, "b": 8.227, "c": 8.303}, "sites": [["Sc", "2a", 0, 0, 0], ["Fe", "4g", 0, 0.3523, 0], ["Fe", "4h", 0, 0.2964, 0.5], ["Fe", "4i", 0, 0, 0.3581], ["Fe", "8k", 0.25, 0.25, 0.25], ["Si", "4j", 0.5, 0, 0.2291]], "relaxed_in": "r²SCAN", "starting_structure": "a calculated one from the Materials Project"}, "ground_state": {"method": "r²SCAN", "program": "dft", "energy_above_hull_meV_per_atom": 31}, "notes_on_the_results": {"notes": ["By their coarse meshes of k-points, the list's energies can be several meV off.", "The polarisation is averaged over about 0.1 eV, and is negative since it favours the minority spin.", "The opposed moments on Sc are too small to count in the order's name, and over 0.5 μB they would make it ferrimagnetic.", "This is the lowest state found from 30 collinear starts. The list's distances and energies, per Fe, are from rougher runs with fewer k-points, on the structure relaxed from parallel spins. With the two compared states relaxed and with the full k-points, the best other state lies 156 meV per Fe higher. The list leaves out further states, from +209 up."]}}